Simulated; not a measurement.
{"formula": "V6CrFe", "space_group": "C2/m", "property": "relaxed structure and formation energy", "method": {"name": "r²SCAN", "program": "dft", "known_error": "On magnetic metals in our tests, it missed measured formation enthalpies by 0.08 eV per atom and volumes by 2% on average. Its competing phases and elements may have used any of our builds. Put on one zero, their energies agreed within 0.13 meV per atom in nine of ten, but about one magnetic run in fifty ended in another state."}, "notes": ["A learned potential took the relaxation's first steps, and DFT finished it. No distortion of lower symmetry was looked for, except any that an order of spins or orbitals brings, so the crystal may be unstable against one.", "The hull is built from a list of measured and predicted phases of these elements, in the same method. Most of those were relaxed by a learned potential and then loosely by DFT, which in a few left the potential's cell as it was.", "In our tests the cohesive energies of 22 transition metals missed by 0.4 eV per atom on average, and a compound carries its elements' errors in proportion.", "The states at the Fermi level are averaged over about 0.1 eV.", "A label such as V1 counts that element's sites, in the structure's order.", "The formation energy is relative to bcc V, antiferromagnetic bcc Cr and ferromagnetic bcc Fe.", "Our list of phases has no other structure of this formula, so none was compared.", "r²SCAN puts the magnetic metals Cr, Fe and Co too low in energy beside many of their compounds, so one that has been made can seem unstable, most of all where that element is among its competing phases. In our tests, the formation energies of CoSb, Co₂P, Zr₂Co, HfCo₂, FeGe, FeSi and Cr₃Si lay about 0.1 to 0.2 eV per atom above measured ones, but those of Pt's alloys with Cr or Fe (CrPt₃, FePt, FePt₃ and Fe₃Pt) lay about as far below.", "r²SCAN can give a metal moments that are too large, or that the real one lacks, and can choose the wrong order."], "values": {"formation_energy_eV_per_atom": -0.004, "energy_above_hull_meV_per_atom": 42, "cohesive_energy_eV_per_atom": 4.53, "band_gap_eV": 0.0, "states_at_fermi_level_per_eV_per_atom": 0.79, "unenhanced_sommerfeld_coefficient_mJ_per_K2_per_mol_of_atoms": 1.87, "density_g_per_cm3": 6.69, "volume_Å3_per_atom": 12.82, "magnetic_order": "antiferromagnetic", "kind_of_order_is_decided_in_this_method": true, "net_moment_μB_per_formula_unit": 0.0, "dimensions_of_bonding": 3, "is_polar": false, "nearest_neighbours_Å": {"V–Cr": 2.53, "V–Fe": 2.53, "V–V": 2.53}, "neighbours": {"V1": "10 V (6 at 2.53 to 2.55 and 4 at 2.94 to 2.95 Å), 2 Cr at 2.61 and 2.96 Å and 2 Fe at 2.63 and 2.96 Å", "V2": "2 Cr at 2.53 and 2.95 Å, 2 Fe at 2.53 and 2.95 Å and 10 V at 2.53 to 2.97 Å", "Cr": "12 V (6 at 2.53 to 2.61 and 6 at 2.95 to 2.96 Å) and 2 Fe at 2.54 Å", "Fe": "12 V at 2.53 to 2.96 Å and 2 Cr at 2.54 Å"}, "lowest_mixture_of_other_formulas": [{"formula": "V4CrFe", "space_group": "C2/m", "share_of_atoms": 0.635, "formation_energy_eV_per_atom": -0.057, "structure_is_by_analogy": true}, {"formula": "V17Fe", "space_group": "Cmmm", "share_of_atoms": 0.346, "formation_energy_eV_per_atom": -0.027, "structure_is_from": "our own calculations"}, {"formula": "Cr", "share_of_atoms": 0.019}], "energy_above_that_mixture_meV_per_atom": 42}, "structure": {"cell": {"a": 5.08, "b": 8.197, "c": 4.984, "beta": 98.58}, "sites": [["V", "4i", 0.2484, 0, 0.4986], ["V", "8j", 0.1245, 0.25, 0.7502], ["Cr", "2a", 0, 0, 0], ["Fe", "2b", 0, 0.5, 0]], "relaxed_in": "r²SCAN", "before_relaxation": {"source": "a calculated one from the Alexandria database", "space_group": "C2/m", "cell": {"a": 5.222, "b": 8.208, "c": 4.803, "beta": 101.03}, "sites": [["V", "4i", 0.2492, 0, 0.4983], ["V", "8j", 0.1226, 0.2502, 0.7535], ["Cr", "2a", 0, 0, 0], ["Fe", "2b", 0, 0.5, 0]]}}, "run_times": {"relaxation_and_ground_state": ["The learned potential PET-OMat, first guess at the structure, which DFT may not use (8 atoms): 6 s on 4 vCPUs (Intel Xeon).", "r²SCAN single point, 4 runs (8 atoms, spin-polarised): from 28 s (96 k-points) to 91 s (360 k-points, light settings) on 4 vCPUs (AMD EPYC), summing to 4.7 min.", "r²SCAN single point (8 atoms, 288 k-points, spin-polarised, light settings): 67 s on 16 vCPUs (AMD EPYC).", "r²SCAN relaxation, 8 runs (spin-polarised): from 18 s (8 atoms, 392 k-points, 6 steps) to 85 s (16 atoms, 490 k-points, 6 steps) on 16 vCPUs (AMD EPYC), summing to 6.2 min.", "r²SCAN single point, 32 runs (8 atoms, light settings): from 12 s (360 k-points) to 53 s (360 k-points, spin-polarised) on 4 vCPUs, summing to 17 min.", "r²SCAN single point, 49 runs (spin-polarised): from 7 s (8 atoms, 360 k-points, light settings) to 41 s (16 atoms, 450 k-points) on 16 vCPUs, summing to 15 min.", "r²SCAN single point, with its SCF unconverged (8 atoms, 288 k-points, spin-polarised, light settings): 3.9 min on 4 vCPUs (AMD EPYC).", "r²SCAN single point with band energies (16 atoms, 450 k-points, bands at 330 k-points, spin-polarised): 51 s on 16 vCPUs (AMD EPYC).", "Together these used 7.9 vCPU-hours."]}}